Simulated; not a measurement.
{"formula": "KIO4", "space_group": "I4_1/a", "property": "point defect", "of": {"defect": "Sr on K's site"}, "method": {"name": "DD-RSH-CAM supercell at one k-point, with the atoms held where r²SCAN left them after a search in PBEsol, and corrected for its size", "program": "VASP 6.6.1, with our DFT code for the band gap and the permittivities, and pydefect 0.10.1 for the correction", "known_error": "Seventeen donors' levels were 0.19 eV from measured ones on average, but the six deeper than 0.1 eV were 0.4 off and the worst 1.7."}, "notes": ["Charges from +1 to −1 were calculated, in a supercell of 60 atoms whose images lie 11.0 Å apart. There, at one mean-value k-point, away from Γ, VASP relaxed ten defect structures with PBEsol, and then, with r²SCAN, the best at each charge that the defect held. A relaxation stops, often at its first step in the second functional, once it is predicted to gain under 4 meV more in the first or 8 meV in the second, and that gain is counted. One that runs out of steps may have up to 50 meV left. The size correction (after Kumagai and Oba) uses a static permittivity of 5.4 to 5.9 by axis.", "Only the nearest neighbours are listed, so longer bonds may be left out.", "In our tests on nine oxides of Zn, Cd or main-group metals, DD-RSH-CAM's gap was always wider than the measured one, by 0.7 eV on average. So this gap may be too wide, and levels may lie nearer one edge or both than is given.", "The remaining notes are on the crystal's structure and ground state.", "The gap in r²SCAN is typically 20 to 30% too narrow, by our tests."], "caution": "Some of these results are doubtful; see the notes after them.", "structure": {"origin_choice": 2, "cell": {"a": 5.746, "c": 12.481}, "sites": [["K", "4a", 0, 0.25, 0.125], ["I", "4b", 0, 0.25, 0.625], ["O", "16f", 0.1334, 0.0314, 0.7046]], "relaxed_in": "r²SCAN", "starting_structure": "a calculated one from the Materials Project"}, "values": {"host_band_gap_eV": 7.5, "stable_charges": [1, 0], "further_charges_may_be_stable": true, "transition_levels": [{"charges": "+1/0", "above_valence_band_eV": 6.21, "below_conduction_band_eV": 1.28}]}, "ground_state": {"method": "r²SCAN", "program": "our DFT code", "energy_above_hull_meV_per_atom": 78, "magnetic_order": "none"}, "notes_on_the_results": {"notes": ["VASP then ran DD-RSH-CAM on two of the defect's structures and on the perfect cell, with the atoms held. Those are the states that were stable in r²SCAN or might become so, and the hybrid hasn't tested any other charge. The valence-band top is the perfect cell's highest level, moved by r²SCAN's step from its k-point to the true top, and the gap of 7.5 eV is DD-RSH-CAM's by our DFT code. These values leave out spin–orbit coupling, which hardly changes the ground state's gap. DD-RSH-CAM's share of exact exchange falls from 100% at short range to 38% at long range, which is the inverse of the crystal's electronic permittivity, and is half way between at 0.4 Å.", "As the Fermi level rises through the gap, the defect's charge goes from +1 to 0. (+1/0) lies 6.21 eV above the valence-band top and 1.28 eV below the conduction-band bottom. No negative state was found to be stable in the gap (but no starting structure put a second electron into the first one's distortion).", "Counting from the valence-band top, the study from r²SCAN's energies, in HSE06's gap of 4.4 eV, has (+1/0) at 3.10 eV. That puts (+1/0) 1.33 eV below HSE06's conduction-band bottom. That study's energy at a charge of 0 isn't plain r²SCAN's, whose self-interaction tends to spread a carrier. The trapped electron's energy is taken from its orbital, as calculated in the same structure without that carrier. Not all of that study's levels are settled.", "At a charge of +1, it has 8 O at 2.63 to 2.67 Å, where K had 8 O at 2.78 to 2.84 Å. At a charge of 0, with one unpaired electron and 81% of the atoms' spin on two O, it has 8 O at 2.40 to 2.72 Å, where K had 8 O at 2.78 to 2.84 Å.", "At a charge of 0, DD-RSH-CAM leaves a force of 1.3 eV/Å, net of any in the perfect cell, on an atom, so that state might gain up to some tenths of an eV by relaxing. With self-interaction taken out, the study in r²SCAN traps an electron 1.33 eV from the conduction-band bottom, at a charge of 0. Methods can differ by half an eV or more on such a carrier, even on one structure.", "At a charge of −1 the extra electrons spread widely from each of the search's usual starting structures that settled in PBEsol, whose conduction band lies too low. So four distorted starting structures were relaxed again at a k-point where that band lies 0.42 eV higher. None gave a settled structure with those electrons localised in the gap. A DX centre isn't ruled out."]}, "run_times": {"this_property": ["Our DFT code, r²SCAN DFPT permittivity and Born charges with their ground state (12 atoms, 4×4×4 k-mesh, further k-points of its own for the field's response): 9 s on 16 vCPUs (AMD EPYC).", "Our DFT code, RPA@r²SCAN dielectric matrix at one q-point with its ground state (12 atoms, 4 k-points, 860 empty bands, 150 eV screening cutoff): 25 s on 16 vCPUs (Intel Xeon).", "Our DFT code, DD-RSH-CAM single point (12 atoms, 32 k-points): 18 s on 16 vCPUs (AMD EPYC).", "Our DFT code, DD-RSH-CAM's screened stand-in single point with band energies (12 atoms, 32 k-points, bands at 1 k-point): 42 s on 16 vCPUs (Intel Xeon).", "Our DFT code, r²SCAN single point (12 atoms, 4×4×4 k-mesh): 11 s on 4 vCPUs (Intel Xeon).", "Our DFT code, HSE06 single point with band energies (12 atoms, 32 k-points, bands at 1 k-point): 17 s on 16 vCPUs (AMD EPYC).", "Our DFT code, r²SCAN single point with band energies (12 atoms, 5×5×5 k-mesh, bands at 4 k-points): 13 s on 4 vCPUs (Intel Xeon).", "Our DFT code, r²SCAN DFPT Γ-point phonons, permittivity and Born charges with their ground state (12 atoms, 4×4×4 k-mesh, further k-points of its own for the field's response): 17 s on 16 vCPUs (AMD EPYC).", "pydefect, finite-size charge corrections, 14 runs: 1 to 3 s each on 4 vCPUs, summing to 31 s.", "Its runs, timed or not, include those on the perfect crystal, and the semilocal search for the defect's structures."]}}